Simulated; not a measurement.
{"formula": "AgAu4Zn3", "space_group": "I4/mmm", "property": "Mössbauer parameters", "of": {"nucleus": "197Au"}, "method": {"name": "r²SCAN", "program": "dft", "known_error": "Those of linear gold(I) were 11 to 38% too small, and those of square-planar gold(III) up to 1.9 mm/s off, most of all where the measured one is near zero."}, "notes": ["Spin–orbit coupling is left out, which can move the gradients at and beside Au. In our tests it moved some heavy elements' by next to nothing, and Bi's in Bi₂Se₃ by over half.", "Where the asymmetry is near 1, the signs and Vzz's axis say little."], "values": {"sites": {"Au": {"isomer_shift_mm_per_s": null, "quadrupole_splitting_mm_per_s": 0.75, "Vzz_1e21_V_per_m2": 6.21, "asymmetry": 0.93, "Vzz_axis": "along c"}}}, "structure": {"cell": {"a": 4.212, "c": 14.52}, "sites": [["Ag", "2a", 0, 0, 0], ["Au", "8g", 0, 0.5, 0.1317], ["Zn", "2b", 0, 0, 0.5], ["Zn", "4e", 0, 0, 0.2482]], "relaxed_in": "r²SCAN", "starting_structure": "a calculated one from the Alexandria database"}, "ground_state": {"method": "r²SCAN", "program": "dft", "energy_above_hull_meV_per_atom": 16, "magnetic_order": "none"}, "notes_on_the_results": {"notes": ["The parameters are for atoms at rest. Velocities are for the γ ray of 77.3 keV. The splitting has the sign of eQVzz, for the ground level's tabulated quadrupole moment Q of +547 mb (Stone, IAEA, INDC(NDS)-0833, 2021).", "At Au the isomer shift comes out as +1.57 mm/s.", "At Au, a coarser mesh of k-points changes the quadrupole splitting by 0.06 mm/s.", "By Löwdin's projections in the DFT code, Au's d orbitals hold 9.79 electrons, and dxy + dx²−y² − (dxz + dyz)/2 − dz² is 0.00, with z along the axis of Vzz. These counts move charge from anions to cations, so they compare only between sites with like neighbours, and to about 0.03 electron. A positive imbalance makes Vzz more positive, but uneven p orbitals, which aren't counted, often outweigh it.", "The isomer shift is against a source in Pt, from the density at the nucleus by a straight line that is fitted to the measured shifts of 12 sites. It misses those by nearly a fifth of their range, so the shift isn't given as a value."]}, "run_times": {"this_property": ["r²SCAN single point with electric field gradients (8 atoms, 3,087 k-points): 27 s on 4 vCPUs (Intel Xeon).", "r²SCAN single point with electric field gradients on a coarser k-mesh as a check (8 atoms, 1,728 k-points): 13 s on 4 vCPUs (AMD EPYC).", "r²SCAN single point (8 atoms, 800 k-points): 25 s on 4 vCPUs (AMD EPYC).", "Together these used 4.3 vCPU-minutes."]}}